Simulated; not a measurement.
{"formula": "Mg6Ga3Sn", "space_group": "P2_1/c", "property": "plasma frequency and Fermi velocity", "method": {"name": "r²SCAN", "program": "The DFT code and BoltzTraP2 26.3.1", "known_error": "In our tests on 28 metals, its plasma frequencies missed the measured ones by 13% in the median and were mostly too high, most of all in the magnets Fe and FeSn, at 1.7 and 2.6 times the measured."}, "notes": ["BoltzTraP2 interpolated the bands from 2664 irreducible k-points. The sums over the Fermi surface are at 300 K, without spin–orbit coupling. The plasma frequency is Drude's, unscreened. All electrons are taken to have one mean free path λ, which isn't calculated. Correlations that make electrons heavier are left out."], "caution": "The crystal's structure or ground state is in some doubt; see the notes after the results.", "structure": {"cell": {"a": 8.241, "b": 5.748, "c": 12.083, "beta": 131.83}, "sites": [["Mg", "4e", 0.0924, 0.2599, 0.7411], ["Mg", "4e", 0.213, 0.0966, 0.5488], ["Mg", "4e", 0.4042, 0.5923, 0.5961], ["Ga", "2a", 0, 0, 0], ["Ga", "4e", 0.2302, 0.7012, 0.2372], ["Sn", "2d", 0.5, 0, 0.5]], "relaxed_in": "r²SCAN", "starting_structure": "a calculated one from the Alexandria database"}, "values": {"plasma_frequency_eV": 3.96, "rms_fermi_velocity_1e5_m_per_s": 7.22, "resistivity_times_mean_free_path_1e-16_ohm_m2": 23.7, "lowest_plasma_frequency_eV": 2.82, "highest_plasma_frequency_eV": 5.04, "resistivity_times_mean_free_path_along_best_axis_1e-16_ohm_m2": 15.6, "resistivity_times_mean_free_path_along_worst_axis_1e-16_ohm_m2": 41.9}, "ground_state": {"method": "r²SCAN", "program": "dft", "energy_above_hull_meV_per_atom": 122, "magnetic_order": "none"}, "notes_on_the_results": {"notes": ["The plasma frequency is 5.04 eV along b, 3.70 at 10° from the normal to the ab plane and 2.82 at 10° from a, with a root mean square of 3.96. On their own k-mesh, these sums have 0.25 states per eV and atom at the Fermi level.", "The resistivity times λ is 15.6 × 10⁻¹⁶ Ω m² along b, 25.7 at 12° from the normal to the ab plane and 41.9 at 12° from a, with a harmonic mean of 23.7.", "The remaining notes are on the crystal's structure and ground state.", "The crystal's relaxation moved far from the starting structure."]}, "run_times": {"this_property": ["r²SCAN single point with band energies, 10 runs (20 atoms, 120 k-points): from 22 s (bands at 56 k-points) to 2.7 min (bands at 1,332 k-points) on 16 vCPUs, summing to 12 min.", "BoltzTraP2, band interpolation and Boltzmann transport, 5 runs (20 atoms): from 3 s (8 bands, 56 irreducible k-points) to 37 s (10 bands, 2,664 irreducible k-points) on 4 vCPUs (AMD EPYC), summing to 56 s.", "Together these used 3.3 vCPU-hours."]}}